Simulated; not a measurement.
{"subject": "A step of wet etching: the Si–H bond of Si(OSiH₃)(SiH₃)₂–H, attacked in water by ClO⁻, as an oxidant, with 3 further water molecules", "context": "The cluster is a free molecule that stands for one site of silicon's native oxide, with no lattice to hold it. The etchant is met in alkaline hypochlorite. Clusters and etchants are crossed systematically, so this needn't be a workable etch, and one step's rate isn't a film's etch rate.", "cluster_smiles": "[SiH3]O[Si:1]([SiH3])([SiH3])[H:2]", "etchant_smiles": "[O-:3][Cl:4]", "numbered_atoms": "1 is the centre, 2 leaves it, and 3 or an atom like it attacks, and parts from 4. Protons on N, O, S and halogens are free to move, so the names are of the starting forms.", "total_charge": -1, "method": {"search": "A learned potential (OrbMol-v2), with a correction for the solvent that we fitted to DFT, searched at random for the complexes, intermediates and saddles, with protons passing directly or by way of the other molecules. It kept only paths on which the named etchant breaks the named bond, though a water may bind the centre too, and which leave the cluster's other bonds whole. So an attack by another of the molecules, on another bond or on a capping group may be faster. Most of that search ran on a quicker network that we taught to copy the potential, which then refined the lowest. All structures are closed shells, so no path by way of radicals, or of the solid's own electrons and holes, was searched.", "structures_and_vibrations": "B3LYP-D4 in PySCF, in a C-PCM continuum of water with SMD's radii (but at least 2 Å for metals), then converged the lowest candidates, followed each saddle downhill to both its ends by relaxations in short steps, and gave the vibrations, by differences of its forces. Its basis is def2-SVP on H to F, and def2-TZVP on heavier atoms without the main groups' f functions, with diffuse functions on N, chalcogens and halogens. Every structure, vibration and energy here is from DFT or beyond. ", "energies": "Final energies are single points by PySCF, in the def2-TZVPD basis with density fitting, in SMD's continuum of water at 25 °C, with SMD18's radii for Br and I and at least 2 Å for each metal. Elements past Kr have def2's scalar-relativistic core potentials, and there is no other relativity, no spin–orbit coupling and no counterpoise correction. The second continuum is C-PCM, with 1.2 times the van der Waals radii (1.32 Å for H, and at least 2.4 Å for metals) and no surface tensions. The values in a vacuum are on the same structures. There most ions with two or more negative charges don't bind their last electrons, which only the basis holds in. CCSD(T) is a composite estimate of its basis limit in a vacuum, with ωB97M-V's solvation energy added: Hartree–Fock in quadruple zeta, MP2's correlation extrapolated from triple and quadruple zeta (both by PySCF), and Psi4's DLPNO-CCSD(T) less its local MP2 in triple zeta, with its normal cut-offs, but for a tight one on pairs and looser ones on triples. The bases are jun-cc-pV(n+d)Z for H, B to F and Al to Cl, cc-pwCVnZ for the d block, and aug-cc-pwCVnZ less its highest diffuse shell for the heavier p block, with core potentials from Cu on. The d block's outer cores and the heavier p block's d shells are correlated, and other cores are frozen. On 14 small reactions of ours, the local approximation was 0.014 eV (0.6% of their mean size) from canonical CCSD(T) on average, and at most 0.04 eV (3%), and bound every complex a little too weakly.", "charges_and_bond_orders": "Charges, Wiberg's bond orders (both in intrinsic atomic orbitals) and frontier levels are ωB97M-V's in SMD. Atoms are numbered by their lines in that point's own structure, and angles are in degrees.", "free_energies": "A free energy adds to each method's energy the zero-point and thermal terms of a rigid rotor and harmonic oscillator, with Grimme's free-rotor entropy for soft modes, at 1 mol/L. Each state is the lowest arrangement that was found for it, with no symmetry number or entropy of conformers, so values are for one bond. Changes of conformer and of hydrogen bonds, the moves of protons away from an intermediate's centre or within the reactants' and products' complexes, and a metal's uptake of water are all taken to be fast.", "barriers_and_rates": "The barrier is the largest rise in free energy along the path, from the separate reactants, their complex, or any intermediate that is reached before that rise's top. B3LYP-D4, with estimated thermal terms, judges which minima off the path are so reached. But where such a minimum seemed deep enough to raise the barrier, and its way in lay within about 30 kJ/mol of that top, ωB97M-V at 25 °C settles it for all methods. Every method's barrier is along the path that is lowest by ωB97M-V, which needn't be its own lowest. Rates are Eyring's, with no tunnelling or recrossing. The continuum is that of pure water at 25 °C at every temperature, which is a rough stand-in for a hot or concentrated bath, and its own entropy is counted in the energy. Bringing molecules together costs a gas's entropy here, so a barrier from the separate reactants probably grows too fast with temperature, by roughly 15 kJ/mol in 100 K, and these rates give no reliable activation energy."}, "known_errors": "These calculations missed their check against measurements, in every method. On 31 measured rates of molecules in water, ωB97M-V's barriers are 13 kJ/mol (17%) off on average, which is over a hundredfold in rate. It orders 49 of 53 clearly different pairs of molecules' rates rightly, but its differences are about as far off as the measured ones are large. Against 19 etch rates of Si, Ge and their compounds, each taken as one site's barrier, it's 27 kJ/mol (30%) off, and orders only 16 of 21 clear pairs rightly, so it doesn't predict selectivities. Its 22 activation energies are 30 kJ/mol (51%) too low on average. No molecule tested an oxidation, fluoride's attack on Si, or any bond of Si or Ge but Si–O, and nothing tested HfO₂, ZrO₂, a low-k film or any III–V compound but AlN. For Si–Si and Si–H bonds, ωB97M-V's barriers are 4 kJ/mol (5%) off on average against five etch rates of silicon, in baths with no oxidant. The products' complex is the lowest oxidised form that was found, which may lie further steps beyond the last saddle. The search sought only the transfer of the oxidant's O, and not of its Cl, which may be much faster. In our own tests, three new searches in place of the one, with an earlier and less thorough way of following them up, moved 102 barriers by 4 kJ/mol (6%) on average, 13 of them by over 10, and by at most 26. Converging and vibrating the structures again in a triple-zeta basis on every atom moved 21 smaller cases' barriers by 1.2 kJ/mol (1.4%) on average, and by at most 4. The forces leave out the grid's response. Adding it, on a finer grid, moved 34 structures' free energies by 0.3 kJ/mol on average (0.4% of a typical barrier), and by at most 3.", "separate_reactants": {"about": "The zero of every level is the cluster alone at 1 mol/L, and the etchant together with its waters at 1 mol/L, each in the continuum.", "cluster": {"centre": "Si3", "centre's_charge": 0.69, "centre's_neighbours": [{"atoms": "Si3–H9", "group": "H, which leaves", "length_ang": 1.487, "bond_order": 0.92, "charge": -0.14}, {"atoms": "Si3–O2", "group": "O(Si)", "length_ang": 1.66, "bond_order": 0.72, "charge": -1.01, "hydrogen_bonds_accepted": 0, "angle_from_the_leaving_atom": 107}, {"atoms": "Si3–Si4", "group": "SiH₃", "length_ang": 2.354, "bond_order": 0.96, "charge": 0.35, "angle_from_the_leaving_atom": 109}, {"atoms": "Si3–Si5", "group": "SiH₃", "length_ang": 2.353, "bond_order": 0.96, "charge": 0.36, "angle_from_the_leaving_atom": 110}], "highest_filled_eV": -9.36, "lowest_empty_eV": 0.817}, "etchant_with_its_waters": {"molecules": "OCl⁻ + 3 H₂O", "highest_filled_eV": -9.177, "imaginary_modes_counted_as_real_per_cm": ["35i"]}}, "mechanism": "oxidation in several steps", "lowest_path_found": [{"point": "the reactants' complex", "molecules": "Si₄H₁₀O + OCl⁻ + 3 H₂O", "free_energy_at_25_C_kJ_per_mol": {"ωB97M-V": 25.6, "PBE0-D3(BJ)": 30.8, "r²SCAN-D4": 27.5, "LC-ωPBE-D3(BJ)": 31.0, "ωB97M-V in C-PCM": 24.4}, "energy_without_thermal_terms_by_ωB97M-V_kJ_per_mol": -45.0, "centre": "Si3", "centre's_charge": 0.67, "centre's_neighbours": [{"atoms": "Si3–H6", "group": "H, which leaves", "length_ang": 1.48, "bond_order": 0.92, "charge": -0.14}, {"atoms": "Si3–O2", "group": "O(Si)", "length_ang": 1.702, "bond_order": 0.63, "charge": -1.03, "hydrogen_bonds_accepted": 0, "angle_from_the_leaving_atom": 101}, {"atoms": "Si3–Si4", "group": "SiH₃", "length_ang": 2.343, "bond_order": 0.96, "charge": 0.36, "angle_from_the_leaving_atom": 114}, {"atoms": "Si3–Si5", "group": "SiH₃", "length_ang": 2.344, "bond_order": 0.96, "charge": 0.36, "angle_from_the_leaving_atom": 114}]}, {"point": "held point 1", "what": "No lower saddle was found for this part, in which Si3–O7 forms. In its place this is the structure relaxed with H6–O7 held apart, from which DFT falls to this part's other end when it's let go. But that descent doesn't close the held bond, and stops with those atoms still 2.39 Å apart.", "force_left_on_that_bond_eV_per_ang": 0.08, "free_energy_at_25_C_kJ_per_mol": {"ωB97M-V": 22.7, "PBE0-D3(BJ)": 28.3, "r²SCAN-D4": 24.6, "LC-ωPBE-D3(BJ)": 28.3, "ωB97M-V in C-PCM": 20.4}, "energy_without_thermal_terms_by_ωB97M-V_kJ_per_mol": -42.0, "note": "By ωB97M-V, with the thermal terms, it lies under a neighbouring minimum, and so is no barrier from that side.", "centre": "Si3", "centre's_charge": 0.67, "centre's_neighbours": [{"atoms": "Si3–H6", "group": "H, which leaves", "length_ang": 1.483, "bond_order": 0.92, "charge": -0.14}, {"atoms": "Si3–O2", "group": "O(Si)", "length_ang": 1.697, "bond_order": 0.64, "charge": -1.02, "hydrogen_bonds_accepted": 0, "angle_from_the_leaving_atom": 101}, {"atoms": "Si3–Si4", "group": "SiH₃", "length_ang": 2.35, "bond_order": 0.96, "charge": 0.36, "angle_from_the_leaving_atom": 114}, {"atoms": "Si3–Si5", "group": "SiH₃", "length_ang": 2.34, "bond_order": 0.96, "charge": 0.36, "angle_from_the_leaving_atom": 114}], "other_changing_bonds": [{"atoms": "H6–O7", "length_ang": 2.567, "bond_order": 0}]}, {"point": "intermediate 1", "what": "an adduct", "molecules": "Si₄H₁₀O₂Cl⁻ + 3 H₂O", "free_energy_at_25_C_kJ_per_mol": {"ωB97M-V": 18.7, "PBE0-D3(BJ)": 26.7, "r²SCAN-D4": 19.2, "LC-ωPBE-D3(BJ)": 28.3, "ωB97M-V in C-PCM": 16.9}, "energy_without_thermal_terms_by_ωB97M-V_kJ_per_mol": -58.3, "centre": "Si3", "centre's_charge": 0.69, "centre's_neighbours": [{"atoms": "Si3–H6", "group": "H, which leaves", "length_ang": 1.494, "bond_order": 0.89, "charge": -0.17}, {"atoms": "Si3–O2", "group": "O(Si)", "length_ang": 1.818, "bond_order": 0.47, "charge": -1.02, "hydrogen_bonds_accepted": 1, "angle_from_the_leaving_atom": 95}, {"atoms": "Si3–Si4", "group": "SiH₃", "length_ang": 2.373, "bond_order": 0.91, "charge": 0.34, "angle_from_the_leaving_atom": 115}, {"atoms": "Si3–Si5", "group": "SiH₃", "length_ang": 2.356, "bond_order": 0.95, "charge": 0.33, "angle_from_the_leaving_atom": 113}, {"atoms": "Si3–O7", "group": "O(Cl)", "length_ang": 1.918, "bond_order": 0.41, "charge": -0.72, "hydrogen_bonds_accepted": 1, "angle_from_the_leaving_atom": 91}]}, {"point": "saddle 1", "what": "Between the two ends of its descents, H6–O7 forms, Si3–H6 breaks and O7–Cl8 breaks.", "unstable_mode_per_cm": "311i", "that_mode_mostly_changes": ["H6–O7", "O7–Cl8"], "free_energy_at_25_C_kJ_per_mol": {"ωB97M-V": 65.0, "PBE0-D3(BJ)": 55.9, "r²SCAN-D4": 32.7, "LC-ωPBE-D3(BJ)": 84.6, "ωB97M-V in C-PCM": 61.9}, "energy_without_thermal_terms_by_ωB97M-V_kJ_per_mol": -6.8, "centre": "Si3", "centre's_charge": 0.81, "centre's_neighbours": [{"atoms": "Si3–H6", "group": "H, which leaves", "length_ang": 1.6, "bond_order": 0.59, "charge": -0.2}, {"atoms": "Si3–O2", "group": "O(Si)", "length_ang": 1.74, "bond_order": 0.54, "charge": -1.01, "hydrogen_bonds_accepted": 1, "angle_from_the_leaving_atom": 164}, {"atoms": "Si3–Si4", "group": "SiH₃", "length_ang": 2.354, "bond_order": 0.92, "charge": 0.31, "angle_from_the_leaving_atom": 89}, {"atoms": "Si3–Si5", "group": "SiH₃", "length_ang": 2.357, "bond_order": 0.92, "charge": 0.31, "angle_from_the_leaving_atom": 89}, {"atoms": "Si3–O7", "group": "O(Cl)", "length_ang": 1.753, "bond_order": 0.59, "charge": -0.66, "hydrogen_bonds_accepted": 1, "angle_from_the_leaving_atom": 68}], "other_changing_bonds": [{"atoms": "H6–O7", "length_ang": 1.871, "bond_order": 0.12}, {"atoms": "O7–Cl8", "length_ang": 1.87, "bond_order": 0.82}]}, {"point": "the products' complex", "molecules": "Si₄H₁₀O₂ + Cl⁻ + 3 H₂O", "free_energy_at_25_C_kJ_per_mol": {"ωB97M-V": -392.8, "PBE0-D3(BJ)": -387.9, "r²SCAN-D4": -390.6, "LC-ωPBE-D3(BJ)": -391.5, "ωB97M-V in C-PCM": -395.2}, "energy_without_thermal_terms_by_ωB97M-V_kJ_per_mol": -474.4, "centre": "Si3", "centre's_charge": 1.04, "centre's_neighbours": [{"atoms": "Si3–H6", "group": "H(O), which leaves", "length_ang": 2.305, "bond_order": 0, "charge": 0.39}, {"atoms": "Si3–O2", "group": "O(Si)", "length_ang": 1.667, "bond_order": 0.69, "charge": -1.0, "hydrogen_bonds_accepted": 1}, {"atoms": "Si3–Si4", "group": "SiH₃", "length_ang": 2.354, "bond_order": 0.94, "charge": 0.34}, {"atoms": "Si3–Si5", "group": "SiH₃", "length_ang": 2.353, "bond_order": 0.93, "charge": 0.34}, {"atoms": "Si3–O7", "group": "OH", "length_ang": 1.651, "bond_order": 0.78, "charge": -0.9, "hydrogen_bonds_accepted": 1}]}], "barrier": {"at_25_C_kJ_per_mol": {"ωB97M-V": 65.0, "PBE0-D3(BJ)": 55.9, "r²SCAN-D4": 32.7, "LC-ωPBE-D3(BJ)": 84.6, "ωB97M-V in C-PCM": 61.9}, "range_over_the_methods_kJ_per_mol": 51.9, "that_range_as_percent_of_ωB97M-V's_barrier": 80, "by_ωB97M-V_it_runs": "from the separate reactants to saddle 1", "its_parts_by_ωB97M-V_kJ_per_mol": {"energy_in_a_vacuum": -61.3, "the_continuum": 54.5, "zero_point_energy": 8.7, "thermal_enthalpy": -3.5, "minus_T_times_entropy": 66.6}, "the_same_rise_by_the_structures'_B3LYP-D4_kJ_per_mol": 61.0}, "rates": [{"celsius": 25, "barrier_by_ωB97M-V_kJ_per_mol": 65.0, "log10_of_the_rate_per_second_with_1_mol_per_L_of_etchant": {"ωB97M-V": 1.4, "PBE0-D3(BJ)": 3.0, "r²SCAN-D4": 7.1, "LC-ωPBE-D3(BJ)": -2.0, "ωB97M-V in C-PCM": 1.9}, "log10_of_the_dilute_rate_constant_from_the_separate_reactants_by_ωB97M-V_L_per_mol_s": 1.4}, {"celsius": 80, "barrier_by_ωB97M-V_kJ_per_mol": 76.5, "log10_of_the_rate_per_second_with_1_mol_per_L_of_etchant": {"ωB97M-V": 1.5, "PBE0-D3(BJ)": 2.9, "r²SCAN-D4": 6.3, "LC-ωPBE-D3(BJ)": -1.3, "ωB97M-V in C-PCM": 2.0}}], "net_reaction": {"about": "That bond's reaction with the neutral reagent, between separate molecules in the continuum with no explicit water, each at 1 mol/L but for water, which is pure. The path's own products may differ from these, as by taking up water. Against eight measured equilibria, ωB97M-V's net reactions are 28 kJ/mol (109%) too favourable for the four in which HF replaces a borate's OH, and 6 (47%) off on average for the rest.", "smiles": "OCl + [SiH3]O[SiH]([SiH3])[SiH3] >> Cl + O[Si]([SiH3])([SiH3])O[SiH3]", "free_energy_at_25_C_kJ_per_mol": {"ωB97M-V": -346.2, "PBE0-D3(BJ)": -339.9, "r²SCAN-D4": -345.0, "LC-ωPBE-D3(BJ)": -350.2, "CCSD(T)": -351.2, "ωB97M-V in C-PCM": -346.7}, "energy_without_thermal_terms_by_ωB97M-V_kJ_per_mol": -353.6}, "starts_in_the_search": 8096, "series": ["Si–H, with SiH₃ or OSiH₃ on the centre, in which what changes is the number of OSiH₃ groups on the centre", "Si(OSiH₃)(SiH₃)₂–H with each etchant"], "structures_ang": {"the separate cluster": ["Si -1.988 0.115 1.607", "O -0.361 0.259 1.408", "Si 0.910 0.146 0.347", "Si 0.977 -1.999 -0.621", "Si 0.717 1.803 -1.314", "H -2.421 -1.257 1.243", "H -2.692 1.095 0.742", "H -2.300 0.384 3.029", "H 2.152 0.371 1.133", "H 2.162 -2.101 -1.514", "H 1.068 -3.056 0.421", "H -0.248 -2.240 -1.430", "H 0.690 3.165 -0.717", "H -0.537 1.604 -2.089", "H 1.871 1.711 -2.247"], "the reactants' complex": ["Si -1.040 -3.014 -2.391", "O -0.263 -2.169 -1.222", "Si -0.241 -0.618 -0.525", "Si -2.398 -0.300 0.334", "Si 0.351 0.826 -2.274", "H 0.807 -0.787 0.507", "O 0.075 1.509 0.732", "Cl -0.697 3.016 0.560", "O 2.805 0.327 3.104", "O 2.701 1.888 0.770", "O 0.043 0.809 3.290", "H -1.738 -4.178 -1.791", "H -2.041 -2.158 -3.082", "H -0.059 -3.506 -3.390", "H -3.015 0.965 -0.142", "H -3.294 -1.412 -0.103", "H -2.409 -0.290 1.822", "H 1.709 1.404 -2.085", "H -0.610 1.948 -2.431", "H 0.368 0.083 -3.569", "H 2.907 0.833 2.267", "H 1.841 0.401 3.280", "H 1.707 1.767 0.702", "H 3.052 1.527 -0.058", "H -0.004 1.073 2.323", "H -0.559 0.054 3.370"], "held point 1": ["Si -0.674 -2.991 -2.782", "O -0.110 -2.274 -1.422", "Si -0.207 -0.801 -0.584", "Si -2.467 -0.595 0.027", "Si 0.546 0.844 -2.069", "H 0.710 -1.052 0.553", "O -0.078 1.378 0.803", "Cl -1.153 2.694 0.775", "O 2.644 0.720 3.414", "O 2.377 2.308 1.120", "O -0.115 0.237 3.205", "H 0.415 -3.116 -3.784", "H -1.180 -4.346 -2.450", "H -1.779 -2.191 -3.374", "H -2.671 -0.342 1.476", "H -3.142 0.489 -0.734", "H -3.180 -1.862 -0.311", "H 1.893 1.358 -1.702", "H -0.388 1.993 -2.172", "H 0.671 0.266 -3.443", "H 2.691 1.285 2.611", "H 1.687 0.494 3.457", "H 2.877 2.051 0.331", "H 1.443 1.976 0.951", "H -0.644 0.793 3.796", "H -0.166 0.685 2.308"], "intermediate 1": ["Si 1.239 -2.423 1.947", "O 0.792 -1.248 0.902", "Si -0.664 -0.161 0.889", "Si 0.685 1.766 1.201", "Si -1.430 -1.253 -1.053", "H -1.246 -0.725 2.144", "O -2.010 1.205 0.848", "Cl -3.654 0.727 1.057", "O -1.636 2.265 -1.681", "O 2.299 -0.597 -1.285", "O 0.988 1.600 -2.552", "H 0.230 -3.516 2.010", "H 1.409 -1.888 3.326", "H 2.533 -2.997 1.497", "H 0.230 3.014 0.532", "H 0.698 2.054 2.666", "H 2.104 1.548 0.805", "H -2.666 -0.712 -1.680", "H -1.707 -2.682 -0.716", "H -0.385 -1.280 -2.113", "H -1.850 1.934 -0.776", "H 1.803 -0.862 -0.471", "H -2.312 1.877 -2.256", "H 3.120 -0.205 -0.955", "H 0.079 1.739 -2.208", "H 1.350 0.819 -2.080"], "saddle 1": ["Si -2.857 0.794 -0.139", "O -1.318 0.235 -0.292", "Si 0.276 0.927 -0.207", "Si 1.354 -0.533 -1.707", "Si -0.079 3.059 -1.148", "H 1.716 1.426 0.281", "O 0.475 0.789 1.529", "Cl -0.867 0.157 2.668", "O 2.472 -0.985 2.269", "O -1.174 -2.508 0.060", "O 1.016 -3.309 1.620", "H -3.482 0.915 -1.481", "H -3.659 -0.155 0.668", "H -2.869 2.132 0.507", "H 2.115 -1.596 -0.988", "H 2.361 0.246 -2.486", "H 0.477 -1.228 -2.695", "H -1.297 3.196 -2.002", "H 1.096 3.412 -1.996", "H -0.179 4.112 -0.095", "H 3.210 -0.872 1.651", "H 1.821 -0.295 2.003", "H -1.174 -2.885 -0.832", "H -1.246 -1.535 -0.075", "H 0.275 -2.995 1.057", "H 1.537 -2.503 1.829"], "the products' complex": ["Si 0.175 -0.187 2.752", "O -0.329 -0.283 1.175", "Si -0.923 0.681 -0.048", "Si -1.754 2.692 0.850", "Si -2.526 -0.608 -1.191", "H 0.615 0.449 -1.750", "O 0.313 1.108 -1.056", "Cl 3.513 -1.876 -1.163", "O 1.184 -0.654 -2.832", "O 0.751 -2.789 0.119", "O 2.897 0.946 0.206", "H 0.241 1.239 3.154", "H -0.796 -0.905 3.610", "H 1.508 -0.817 2.862", "H -2.642 2.417 2.010", "H -0.647 3.580 1.294", "H -2.543 3.402 -0.192", "H -1.897 -1.807 -1.806", "H -3.588 -1.055 -0.250", "H -3.159 0.200 -2.267", "H 0.530 -1.360 -2.957", "H 1.939 -1.090 -2.363", "H 1.620 -2.519 -0.254", "H 0.363 -1.958 0.447", "H 2.016 1.124 -0.179", "H 3.136 0.072 -0.171"]}, "run_times": ["search by a learned potential (OrbMol-v2) plus a model of solvation (26 atoms): 729 s on 32 vCPUs (AMD EPYC).", "convergence of saddles, with the descents to their ends, by B3LYP-D4 in C-PCM water, in PySCF, 2 runs (26 atoms): 414 to 789 s each on 8 vCPUs (AMD EPYC, Intel Xeon).", "relaxation of the lowest candidates by B3LYP-D4 in C-PCM water, in PySCF, 3 runs (26 atoms): 377 to 492 s each on 8 vCPUs (AMD EPYC).", "vibrations by B3LYP-D4 in C-PCM water, in PySCF, 7 runs (15 to 26 atoms): 168 to 1,898 s each on 16 vCPUs (AMD EPYC, Intel Xeon).", "search by a learned potential (OrbMol-v2) plus a model of solvation, 3 runs (11 to 16 atoms): 137 to 164 s each on 16 vCPUs (AMD EPYC).", "relaxation of the lowest candidates by B3LYP-D4 in C-PCM water, in PySCF, 5 runs (2 to 16 atoms): 16 to 224 s each on 4 vCPUs (AMD EPYC, Intel Xeon).", "vibrations by B3LYP-D4 in C-PCM water, in PySCF, 3 runs (2 to 11 atoms): 7 to 135 s each on 4 vCPUs (AMD EPYC).", "search by a learned potential (OrbMol-v2) plus a model of solvation, 2 runs (2 to 3 atoms): 9 to 51 s each on 4 vCPUs (AMD EPYC).", "def2-TZVPD single points in PySCF, in four functionals in SMD water, and in ωB97M-V also in C-PCM and a vacuum, 10 runs (2 to 26 atoms): 9 to 1,125 s each on 4 vCPUs (AMD EPYC)."]}